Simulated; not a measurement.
{"formula": "Ca(N2H4)2(BH4)2", "space_group": "C2/m", "property": "lattice thermal conductivity", "of": {"temperature_K": 600}, "method": {"name": "the phonons' Boltzmann equation with three-phonon, four-phonon and isotope scattering, and wave-like tunnelling between branches, on forces from r²SCAN+rVV10", "program": "The DFT code, phono3py 4.13 and FourPhonon 1.3, with our own scripts for the force constants", "known_error": "In our tests near 300 K, some in PBEsol, crystals that were too anharmonic for this method or had imaginary modes came out at 0.3 to 4 times the measured value."}, "notes": ["The crystal is taken as perfectly ordered, and any mixing of its elements on one kind of site, as in a solid solution, would usually lower the conductivity, and greatly if their masses differ widely.", "An element's sites are numbered in the order in which the structure lists them.", "Wavevectors q are in the reciprocal axes of the conventional cell.", "The remaining notes are on the crystal's structure and ground state.", "The gap in r²SCAN+rVV10 is typically 20 to 30% too narrow, by our tests."], "caution": "Some of these results are doubtful; see the notes after them.", "values": {"conductivity_W_per_m_K": null}, "structure": {"cell": {"a": 9.799, "b": 8.539, "c": 4.561, "beta": 109.42}, "sites": [["Ca", "2a", 0, 0, 0], ["B", "4i", 0.2877, 0, 0.0165], ["N", "8j", 0.0479, 0.2095, 0.4087], ["H", "4i", 0.2923, 0, 0.7516], ["H", "4i", 0.4087, 0, 0.2072], ["H", "8j", 0.0456, 0.3181, 0.3124], ["H", "8j", 0.1493, 0.1949, 0.5643], ["H", "8j", 0.224, 0.118, 0.0556]], "relaxed_in": "r²SCAN+rVV10", "starting_structure": "a calculated one from the Materials Cloud three-dimensional crystals database, as copied in the data set Massive Atomic Diversity"}, "ground_state": {"method": "r²SCAN+rVV10", "program": "dft", "energy_above_hull_meV_per_atom": 180, "magnetic_order": "none"}, "notes_on_the_results": {"notes": ["The conductivity isn't settled, since at 600 K the calculated widths of its phonons are on average 80.1% of their frequencies, counting none as over 100%, and we trust this perturbation theory only up to 8%. Without four-phonon scattering, whose calculated rates are unsure once they are so high, the mean width would be 13.8%. The fitted force constants give no imaginary phonon.", "Much of the heat would pass by tunnelling between modes, which this method overestimates in a crystal of weakly bound layers, chains or molecules. The solution itself came to 5.98 W/(m K), as a mean over directions. That and the figures below may be far off, and count as no values. In our tests, crystals that were too anharmonic mostly came out at 0.4 to 0.9 times their measured conductivities, but CuI at 4 times. The force constants were fitted to the forces in 70 randomly displaced supercells, with Born charges found by perturbation theory with r²SCAN.", "By direction, the solution came to 5.96 W/(m K) along a, 5.83 along b and 5.06 along c, and its principal values are 4.36, 5.83 and 7.75. The lowest lies 27° from c. The lowest isn't settled, since much of it is tunnelling between modes, which this method overestimates across weakly bound layers or chains. The middle principal value, 5.83, may be too high, since 100% of it is tunnelling between modes, which this method overestimates across weakly bound chains or molecules.", "The heat capacity is 3.12 MJ/(m³ K). In displacements as large as classical thermal motion's, the cubic forces are 24% of the harmonic ones. The strongest bonds set that figure, which says little of a loosely held atom. Over all the modes, most of which carry little heat, the phonons' widths are on average 80.1% of their frequencies, and would be 13.8% without four-phonon scattering. Four-phonon collisions make 83% of the scattering of those that carry the heat.", "Half of the heat is carried by phonons below 40 cm⁻¹, and nine tenths below 344, in a spectrum that reaches 3479 and whose widest gap runs from 2454 to 3370. Half is carried by free paths of over 0.22 nm, in modes that hold 0.24% of the heat capacity. Half is carried by phonons that are faster than 2.2 km/s, and half by those that live longer than 0.13 ps. These medians follow whichever modes still carry the heat, so more scattering can raise them.", "By frequency, in steps of 200 cm⁻¹ from zero, the shares of the heat are 87, 4, 3, 0, 1 and 2%, with 4% above 1200. By branch, counted from the lowest at each wavevector, the first 6 carry 41, 23, 5, 6, 1 and 2%, and the other 63 together 22%.", "These are the 8 modes with the largest shares of the heat on this mesh of 270 wavevectors, each with its number of equivalent wavevectors, its frequency, speed and lifetime, and their joint share: branch 1 at q = (1/3, 0, 0), ×2, 31 cm⁻¹, 2.8 km/s, 0.44 ps, 8.2%; branch 1 at q = (1/3, 1/5, 0), ×4, 32 cm⁻¹, 1.9 km/s, 0.58 ps, 8.2%; branch 2 at q = (1/3, 0, 0), ×2, 32 cm⁻¹, 2.5 km/s, 0.51 ps, 7.5%; branch 1 at q = (1/3, 0, −1/9), ×2, 24 cm⁻¹, 2.4 km/s, 0.52 ps, 7.2%; branch 1 at q = (0, 1/5, 0), ×2, 16 cm⁻¹, 2.1 km/s, 0.84 ps, 5.8%; branch 1 at q = (1/3, 1/5, −1/9), ×4, 37 cm⁻¹, 2.2 km/s, 0.29 ps, 5.3%; branch 4 at q = (0, 2/5, 0), ×2, 79 cm⁻¹, 3.3 km/s, 0.18 ps, 2.7%; branch 2 at q = (1/3, 0, −1/9), ×2, 34 cm⁻¹, 2.6 km/s, 0.14 ps, 2.3%. The modes nearest Γ also stand for the longer waves that the mesh misses, so their shares, and those of the lowest frequencies, depend on the mesh. The four-phonon rates are sampled at random, so the lifetime and share of a mode that is scattered mostly that way can be far off.", "It would be 7% higher without four-phonon scattering, the same with one isotope of each element, and the same by relaxation times. Tunnelling between modes gives 100% of it, or 6.0 W/(m K), which is left out of the shares of the heat above. In grains of 100 nm, whose walls scatter every phonon, it is 5.98 W/(m K), or 100% as much. That includes 6.0 W/(m K) of tunnelling, which was calculated again with the walls' scattering added to the modes' widths. Of the heat in those grains, tunnelling aside, half is carried below 41 cm⁻¹ and nine tenths below 345, and the lowest three branches carry 69%. Tunnelling isn't calculated again for the mean values without four-phonon scattering and with one isotope of each element, but is held at 6.0 W/(m K).", "By the fitted force constants, the lowest optical mode at Γ is 60 cm⁻¹, with 63% of its kinetic energy on N and 28% on H (13% on H3); and the lowest mode of the waves that double the cell, at the zone-boundary point q = (1, 0, 0), is 18 cm⁻¹, with 37% of its kinetic energy on Ca, 25% on H, 23% on B and 15% on N. Under 40 cm⁻¹ the fit can be off by tens of cm⁻¹, and can hide a weak instability. A mode can be low because its atoms are heavy, so these shares needn't show which atom is held most loosely.", "At 600 K its phonons are strongly damped. Heat then also shifts their frequencies, which is left out, and can change the value by a third or more. The widths and the four-phonon share may be too high, and the conductivity too low, since the crystal has stiff bonds, with phonons up to 3479 cm⁻¹, and where such bonds swing, as in a molecular ion, this method can overstate four-phonon scattering. Hydrogen's zero-point motion is large, and its effect on the force constants is left out. In our test, r²SCAN gave LiH 1.5 times its measured conductivity, and NaH 3 times a pressed pellet's.", "In its harmonic spectrum, by frozen waves, a mode at Γ or on the zone's boundary is too soft, beside the calculation's noise, to be sure of its frequency or that it's real."]}, "run_times": {"this_property": ["Drawing of randomly displaced supercells: 3 s on 4 vCPUs (AMD EPYC).", "r²SCAN+rVV10 single point, 74 runs: from 4 s (92 atoms, 4 k-points) to 9 s (115 atoms, 2×2×2 k-mesh) on 16 vCPUs (AMD EPYC), summing to 8.2 min.", "r²SCAN DFPT permittivity and Born charges with their ground state (23 atoms, 60 k-points, further k-points of its own for the field's response): 10 s on 16 vCPUs (AMD EPYC).", "phono3py and FourPhonon, phonon Boltzmann transport with three-phonon scattering and randomly sampled four-phonon processes, after a fit of force constants to given forces (23 atoms, 270 three-phonon q-points): 6.8 min on 16 vCPUs (AMD EPYC).", "Together these used 4.0 vCPU-hours."]}}